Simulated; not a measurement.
{"formula": "Ca2Rh3PtGe4", "space_group": "P-4m2", "property": "relaxed structure and formation energy", "method": {"name": "r²SCAN", "program": "dft", "known_error": "On alloys and other crystals with few anions or none in our tests, it missed measured formation enthalpies by 0.05 eV per atom and volumes by 1.5% on average. Its competing phases and elements may have used any of our builds. Put on one zero, their energies agreed within 0.13 meV per atom in nine of ten, but about one magnetic run in fifty ended in another state."}, "notes": ["A learned potential took the relaxation's first steps, and DFT finished it. No distortion of lower symmetry was looked for, except any that an order of spins or orbitals brings, so the crystal may be unstable against one.", "The values with spin–orbit coupling rest on a further run, with no atom moved. All the others leave it out.", "The hull is built from a list of measured and predicted phases of these elements, in the same method. Most of those were relaxed by a learned potential and then loosely by DFT, which in a few left the potential's cell as it was.", "In our tests the cohesive energies of 22 transition metals missed by 0.4 eV per atom on average, and a compound carries its elements' errors in proportion.", "The states at the Fermi level are averaged over about 0.1 eV.", "A label such as Rh1 counts that element's sites, in the structure's order.", "The formation energy is relative to fcc Ca, fcc Rh, fcc Pt and diamond Ge.", "Our list of phases has no other structure of this formula, so none was compared."], "values": {"formation_energy_eV_per_atom": -0.782, "energy_above_hull_meV_per_atom": 80, "cohesive_energy_eV_per_atom": 4.95, "band_gap_eV": 0.0, "states_at_fermi_level_per_eV_per_atom": 0.57, "unenhanced_sommerfeld_coefficient_mJ_per_K2_per_mol_of_atoms": 1.35, "density_g_per_cm3": 8.09, "volume_Å3_per_atom": 17.95, "magnetic_order": "none", "formation_energy_with_spin_orbit_eV_per_atom": -0.775, "band_gap_with_spin_orbit_eV": 0.0, "states_at_fermi_level_with_spin_orbit_per_eV_per_atom": 0.57, "dimensions_of_bonding": 3, "is_polar": false, "nearest_neighbours_Å": {"Rh–Ge": 2.44, "Pt–Ge": 2.51, "Ca–Rh": 3.19}, "neighbours": {"Ca": "6 Rh (4 at 3.19 and 2 at 3.35 Å), 8 Ge (4 at 3.20 and 4 at 3.28 Å) and 2 Pt at 3.35 Å", "Rh1": "4 Ge at 2.51 Å, 4 Pt at 2.95 Å and 4 Ca at 3.35 Å", "Rh2": "5 Ge (1 at 2.44 and 4 at 2.47 Å) and 4 Ca at 3.19 Å", "Pt": "4 Ge at 2.51 Å, 4 Rh at 2.95 Å and 4 Ca at 3.35 Å", "Ge1 and Ge2": "4 Rh at 2.47 Å, 4 Ge at 2.95 Å and 4 Ca at 3.28 Å [distorted cuboctahedron]", "Ge3": "3 Rh (1 at 2.44 and 2 at 2.51 Å), 2 Pt at 2.51 Å and 4 Ca at 3.20 Å"}, "shortest_distances_of_other_pairs_Å": {"Rh–Rh": 3.96}, "lowest_mixture_of_other_formulas": [{"formula": "CaRh2Ge2", "space_group": "I4/mmm", "share_of_atoms": 0.75, "formation_energy_eV_per_atom": -0.867, "structure_is_from": "the Materials Project"}, {"formula": "CaPt2Ge2", "space_group": "P2_1/c", "share_of_atoms": 0.25, "formation_energy_eV_per_atom": -0.848, "structure_is_from": "OQMD"}], "energy_above_that_mixture_meV_per_atom": 80}, "structure": {"cell": {"a": 4.173, "c": 10.305}, "sites": [["Ca", "2g", 0, 0.5, 0.2546], ["Rh", "1a", 0, 0, 0], ["Rh", "2g", 0, 0.5, 0.6284], ["Pt", "1b", 0.5, 0.5, 0], ["Ge", "1c", 0.5, 0.5, 0.5], ["Ge", "1d", 0, 0, 0.5], ["Ge", "2g", 0, 0.5, 0.8655]], "relaxed_in": "r²SCAN", "before_relaxation": {"source": "a calculated one from the Alexandria database", "space_group": "P-4m2", "cell": {"a": 4.194, "c": 10.463}, "sites": [["Ca", "2g", 0, 0.5, 0.2536], ["Rh", "1a", 0, 0, 0], ["Rh", "2g", 0, 0.5, 0.6286], ["Pt", "1b", 0.5, 0.5, 0], ["Ge", "1c", 0.5, 0.5, 0.5], ["Ge", "1d", 0, 0, 0.5], ["Ge", "2g", 0, 0.5, 0.8647]]}}, "notes_on_the_results": {"notes": ["No lower state came from starting with parallel or opposed spins."]}, "run_times": {"relaxation_and_ground_state": ["The learned potential PET-MAD, first guess at the structure, which DFT may not use (10 atoms): 12 s on 4 vCPUs (Intel Xeon).", "r²SCAN single point, 9 runs (10 atoms): from 15 s (64 k-points, spin-polarised) to 53 s (196 k-points, spin-polarised, light settings) on 4 vCPUs (Intel Xeon), summing to 4.5 min.", "r²SCAN single point, 3 runs (20 atoms, spin-polarised, light settings): from 21 s (98 k-points) to 34 s (108 k-points) on 16 vCPUs, summing to 84 s.", "r²SCAN relaxation (10 atoms, 200 k-points, 5 steps): 43 s on 4 vCPUs (Intel Xeon).", "r²SCAN relaxation (10 atoms, 486 k-points, 5 steps): 15 s on 16 vCPUs (AMD EPYC).", "r²SCAN single point with band energies (10 atoms, 256 k-points, bands at 126 k-points): 14 s on 16 vCPUs (Intel Xeon).", "r²SCAN single point with density of states (10 atoms, 147 k-points, 1,176-point k-mesh for the density of states): 42 s on 4 vCPUs (Intel Xeon).", "r²SCAN+SOC single point with density of states (10 atoms, 147 k-points, 1,176-point k-mesh for the density of states): 34 s on 16 vCPUs (Intel Xeon).", "Together these used 64 vCPU-minutes."]}}